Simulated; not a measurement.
{"formula": "Ba2GdInTe5", "space_group": "Cmc2_1", "property": "relaxed structure and ground state", "method": {"name": "vdW-DF2", "program": "VASP 6.6.1", "in_general": "The crystal is relaxed with density functional theory in VASP, a plane-wave PAW code, using vdW-DF2, a nonlocal van der Waals functional, with spin. DFT starts from a learned potential's guess (PET-MAD or PET-OMat) where that lies near the starting structure, and from the starting structure too where the guess goes far. A few collinear magnetic orders are tried wherever a moment survives, and the relaxation keeps the starting symmetry unless such an order lowers it. All this is at 0 K, for perfectly ordered crystals, without zero-point energy, spin–orbit coupling or a Hubbard U. VASP gives the energies, forces and stresses, and our own optimiser moves the atoms and the cell, with the stress corrected for the finite cutoff.", "caveats": ["Spin–orbit coupling, which is left out, may narrow or close this gap. In our tests on 257 tellurides, pooled over methods from PBE and r²SCAN to hybrids and G₀W₀, it took 0.2 eV off the gap in the median, and up to 0.6."]}, "caution": "Some of these results are doubtful; see the notes after them.", "values": {"volume_Å3_per_atom": 40.72, "density_g_per_cm3": 5.37, "formation_energy_eV_per_atom": -1.384, "band_gap_eV": 0.45, "least_direct_gap_eV": 0.45, "magnetic_order": "ferromagnetic", "net_spin_moment_μB_per_formula_unit": 7.0, "largest_atomic_spin_moment_μB": 6.89}, "structure": {"cell": {"a": 4.714, "b": 21.096, "c": 14.741}, "sites": [["Ba", "4a", 0, 0.1186, 0], ["Ba", "4a", 0, 0.1318, 0.3636], ["Gd", "4a", 0, 0.2085, 0.6617], ["In", "4a", 0, 0.4461, 0.2471], ["Te", "4a", 0, 0.0484, 0.6289], ["Te", "4a", 0, 0.2913, 0.0175], ["Te", "4a", 0, 0.3116, 0.3148], ["Te", "4a", 0, 0.3548, 0.679], ["Te", "4a", 0, 0.4944, 0.919]], "relaxed_in": "vdW-DF2", "starting_structure": "a measured one from the Crystallography Open Database", "before_relaxation": {"space_group": "Cmc2_1", "cell": {"a": 4.501, "b": 20.064, "c": 14.078}, "sites": [["Ba", "4a", 0, 0.1191, 0], ["Ba", "4a", 0, 0.1308, 0.3674], ["Gd", "4a", 0, 0.2091, 0.6648], ["In", "4a", 0, 0.4442, 0.2483], ["Te", "4a", 0, 0.0499, 0.631], ["Te", "4a", 0, 0.292, 0.0218], ["Te", "4a", 0, 0.3097, 0.3166], ["Te", "4a", 0, 0.3562, 0.6818], ["Te", "4a", 0, 0.4959, 0.9207]]}}, "measured": ["The calculation began from the structure of COD 4330903 (Yin et al., Inorganic Chemistry, 2012, doi:10.1021/ic301655e)."], "notes_on_the_results": {"notes": ["Relaxed Ba₂GdInTe₅: space group Cmc2_1, 18 atoms in the primitive cell, 40.72 Å³ per atom, 5.37 g/cm³", "Neighbours: Ba1 and Ba2 have 8 Te at 3.58 to 4.29 Å [more Te from 5.14 Å]. Gd has 6 Te at 3.10 to 3.41 Å [GdTe₆ octahedron, uneven bonds, angles 85 to 96°]. In has 4 Te (1 at 2.83, 2 at 2.93 and 1 at 3.01 Å) [InTe₄, with angles of 97, 104, 107 and 121°]. Te1 has 2 In at 2.93 Å (107° apart), 1 Gd at 3.41 Å and 2 Ba at 4.00 and 4.29 Å. Te2 has 2 Gd at 3.17 Å (96° apart) and 3 Ba at 3.65 Å. Te3 has 1 In at 3.01 Å, 2 Gd at 3.29 Å and 3 Ba (1 at 3.86 and 2 at 3.90 Å). Te4 has 1 Gd at 3.10 Å and 4 Ba (2 at 3.58 and 2 at 3.61 Å). Te5 has 1 In at 2.83 Å and 4 Ba (2 at 3.65 and 2 at 3.72 Å).", "Formation energy: −1.384 eV per atom, from bcc Ba (space group Im-3m), hcp Gd (space group P6_3/mmc, antiferromagnetic in vdW-DF2, unlike the real metal), tetragonal In (space group I4/mmm) and trigonal Te (space group P3_121).", "Magnetism: undecided, since the lowest states are too close to rank with confidence. One has opposed spins and no net moment, and the results here are for another, which is ferromagnetic, with a net moment of 7.00 μB per formula unit (μ₀M = 0.223 T). The moments within atomic spheres, whose radii are about 0.4 of each atom's shortest bond and so grow with it, are Gd 6.89 μB.", "No state is clearly lower than this one, of those found from seven collinear starts. On the structure relaxed from parallel spins, rougher runs with fewer k-points give the states these energies in meV per Gd, by the share of Gd–Gd pairs that are opposed: all at 4.72 Å, half at 7.93 Å and half at 10.81 Å, −2.8; none at 4.72 Å, all at 7.93 Å and all at 10.81 Å, −0.5; none at 4.72 Å, half at 7.93 Å and all at 10.81 Å, −0.5; none at 4.72 Å, none at 7.93 Å and all at 10.81 Å, −0.5; parallel, 0. With each relaxed and with the full k-points, the lowest of them lies 0.3 meV per Gd below this state, which is too little to count. The list leaves out further states, from −0.3 up.", "Band gap (vdW-DF2): 0.45 eV, direct, at Γ. Both edges belong to the majority spin. Spin–orbit coupling, which is left out, may narrow or close this gap. In our tests on 257 tellurides, pooled over methods from PBE and r²SCAN to hybrids and G₀W₀, it took 0.2 eV off the gap in the median, and up to 0.6."]}, "run_times": {"this_calculation": ["The learned potential PET-OMat, first guess at the structure, which DFT may not use (18 atoms): 18 s on 4 vCPUs (AMD EPYC).", "VASP, vdW-DF2 single point, 12 runs (spin-polarised): from 5.4 min (18 atoms, 24 k-points, light settings) to 3.6 h (36 atoms, 20 k-points) on 32 vCPUs, summing to 10 h.", "The learned potential PET-OMat, finite-difference Hessian to precondition DFT's relaxation, 3 runs: from 10 s (18 atoms) to 14 s (36 atoms) on 4 vCPUs (AMD EPYC), summing to 38 s.", "VASP, vdW-DF2 relaxation, 2 runs (18 atoms, spin-polarised): 35 min (40 k-points, 3 steps) and 85 min (20 k-points, 6 steps) on 32 vCPUs (AMD EPYC).", "VASP, vdW-DF2 relaxation, unfinished (36 atoms, 12 k-points, spin-polarised): 10 h on 32 vCPUs (AMD EPYC).", "VASP, vdW-DF2 single point with band energies (18 atoms, 40 k-points, bands at 70 k-points, spin-polarised): 44 min on 32 vCPUs (AMD EPYC).", "Together these used 727 vCPU-hours."]}}